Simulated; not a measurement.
{"reaction": "Zr(NMe2)4(py) → Zr(NMe2)4 + pyridine", "what": "Loss of py from tetrakis(dimethylamido)(pyridine)zirconium as a neutral molecule, in the gas", "ligands": {"NMe2": "dimethylamido", "py": "pyridine"}, "about": "Each species is calculated as one uncharged molecule in vacuum, in its lowest form found, whatever its form in a real solid, liquid or vapour. Molecules are chosen to fill series, and some have never been made.", "series": ["Loss of py from M(NMe2)4(py) as a neutral molecule, in the gas", "Loss of L from Zr(NMe2)4L as a neutral molecule, in the gas", "Loss of py from Zr(py)Z4 as a neutral molecule, in the gas"], "method": {"program": "The DFT code, in Gaussian basis sets, with all electrons and scalar relativity (X2C).", "structures": "Shapes, conformers and spins were searched with the learned potential OrbMol-v2. The lowest few of each spin were then relaxed in PBE0-D3(BJ), which also gave the harmonic vibrations. That used x2c-TZVPPall on C and H, and the energies' basis on other atoms.", "energies": "Single points on those structures, each with a search for lower electronic states, in x2c-TZVPPall (quadruple zeta from K on) with added diffuse functions, and with no counterpoise correction. Open shells are unrestricted, and so is a singlet where that lowers it. Each species has the spin that is lowest in ωB97M-V, which is the main method. ωB97M(2) is a double hybrid.", "thermal_terms": "An ideal gas at 1 bar, of rigid rotors with PBE0-D3(BJ)'s unscaled harmonic vibrations. The entropy of modes under about 100 cm⁻¹ is damped by Grimme's formula. Only one conformer counts, so entropies and free energies of floppy molecules are rough. All the methods share these terms, and the spin–orbit shift.", "charges_and_bond_orders": "Intrinsic charges and spin populations come from the DFT code's own form of intrinsic atomic orbitals, and bond orders are Wiberg–Mayer indices in similar orbitals.", "spin_orbit_coupling": "Its shift is that of self-consistent two-component PBE0, in a triple-zeta basis with spin–orbit core potentials on heavy atoms. A light degenerate radical has its first-order lowering instead, and a free F, Cl or Br atom has its hydride's shift plus that lowering (an atom's from the DFT code's built-in PBE atom)."}, "check_against_measurements": "This reaction counts as unchecked, as the check had too few cases like it. On 25 measured binding enthalpies of neutral ligands (mostly CO on transition metals, and amines and ethers on group 13), ωB97M-V is off by a mean of 13 kJ/mol (12%), and misses the marks that were set beforehand.", "check_of_the_search": "Of 139 random reactions that were searched again, with 2.5 times the effort and other random starts, 0 of 263 species and 2 of 32 saddles came out over 4 kJ/mol lower. The largest fall in a barrier was 41 kJ/mol (13%). The reaction enthalpies moved by a mean of 0.1 kJ/mol (0.04%). That leaves out 1 whose repeat hadn't ended.", "products_less_reactants": {"enthalpy_at_298_K_kJ_per_mol": {"ωB97M-V": 60.5, "PBE0-D3(BJ)": 56.2, "r²SCAN-D4": 55.2, "ωB97M(2)": 60.5}, "agreement": "The 4 values agree on its sign. They span 5 kJ/mol, or 9% of ωB97M-V's.", "its_parts_kJ_per_mol": {"ωB97M-V electronic energy": 65.1, "spin–orbit shift": 0.0, "PBE0-D3(BJ) zero-point energy": -3.9, "heating to 298 K": -0.7}, "PBE0-D3(BJ)_entropy_at_298_K_J_per_mol_K": 180, "ωB97M-V_Gibbs_energy_at_1_bar_kJ_per_mol": {"298 K": 7, "500 K": -31, "700 K": -68}, "D3(BJ)_dispersion's_part_of_PBE0's_value_kJ_per_mol": 32.4}, "the_broken_bond_in_PBE0-D3(BJ)": {"ligand": "py", "distances_Å": {"Zr–N": 2.539}, "bond_order": 0.22, "relaxed_force_constant_N_per_m": 54, "ligand's_intrinsic_charge_e": 0.12, "ligand's_Bader_charge_e": 0.02, "electronic_energy_to_part_the_unrelaxed_fragments_kJ_per_mol": 89, "their_relaxation_afterwards_kJ_per_mol": {"the rest": -28, "the ligand": -1}}, "ceilings_on_the_rate": {"method": "A rough ceiling, as no path was searched: the equilibrium constant, times the rate at which the two products would rejoin if every collision of hard spheres 5 Å across did so, and at most kT/h. A barrier to rejoining, a change of spin or the need to line up makes the real rate lower, perhaps by powers of ten. It's the forward rate alone, in the high-pressure limit, so a small molecule at a reactor's pressure can be far slower, and a surface far faster. The rates aren't checked against measurements, and an error of 10 kJ/mol changes one 8-fold at 300 °C. The methods share their entropies, whose error can be tenfold too, and isn't in the spread.", "200 °C": {"log10_of_the_rate_per_s": {"ωB97M-V": 12.6, "PBE0-D3(BJ)": 13.0, "r²SCAN-D4": 13.0, "ωB97M(2)": 12.6}, "spread_across_methods_in_powers_of_ten": 0.4, "at the cap that kT/h sets": ["PBE0-D3(BJ)", "r²SCAN-D4"], "in_ωB97M-V": {"set_by": "the products' parting", "ΔH_kJ_per_mol": 58, "log10_of_the_prefactor_of_exp(−ΔH/RT)_per_s": 19.0}}, "300 °C": "In every method it's at the cap that kT/h sets, 10^13.1 per s, so the energies don't limit it.", "400 °C": "In every method it's at the cap that kT/h sets, 10^13.1 per s, so the energies don't limit it."}, "species": [{"species": "Zr(NMe2)4(py)", "name": "tetrakis(dimethylamido)(pyridine)zirconium", "formula": "C13H29N5Zr", "spin": "singlet", "starts_relaxed": {"by the learned potential": 56, "by DFT, until clearly higher": 2}, "in_PBE0-D3(BJ)": {"bonds_to_the_centre": [{"ligand": "NMe2", "count": 3, "distances_Å": {"Zr–N": 2.083}, "bond_order": 0.87, "relaxed_force_constant_N_per_m": 239, "ligand's_intrinsic_charge_e": -0.39}, {"ligand": "NMe2", "count": 1, "distances_Å": {"Zr–N": 2.056}, "bond_order": 0.95, "relaxed_force_constant_N_per_m": 258, "ligand's_intrinsic_charge_e": -0.33}, {"ligand": "py", "count": 1, "distances_Å": {"Zr–N": 2.539}, "bond_order": 0.22, "relaxed_force_constant_N_per_m": 54, "ligand's_intrinsic_charge_e": 0.12}], "angles_degrees": {"N–Zr–N": [80, 83, 96, 99, 117, 120, 176]}, "centre's_charge_e": {"intrinsic": 1.38, "Bader": 2.43}, "dipole_moment_D": 5.02, "highest_filled_level_eV": -5.05, "orbital_gap_eV": 3.57, "zero_point_energy_kJ_per_mol": 1089.1, "entropy_at_298_K_J_per_mol_K": 726, "strongest_harmonic_infrared_bands_[cm⁻¹,km/mol]": [[985, 556], [1279, 200], [2936, 393], [2945, 747], [2974, 440]], "atoms_Å": "Zr 0.000 0.000 0.000; C -1.760 -2.620 0.013; N -1.514 -1.315 0.560; C -2.301 -1.082 1.744; H -2.814 -2.762 -0.281; H -1.527 -3.422 0.732; H -1.153 -2.797 -0.879; H -2.061 -0.111 2.184; H -2.118 -1.843 2.518; H -3.382 -1.096 1.531; C 0.277 2.838 -1.182; N -0.559 1.924 -0.459; C -1.878 2.442 -0.230; H 1.278 2.420 -1.326; H 0.396 3.798 -0.655; H -0.127 3.068 -2.182; H -2.411 2.648 -1.173; H -2.483 1.728 0.336; H -1.861 3.382 0.342; C 1.893 -1.949 -1.602; N 1.745 -0.714 -0.884; C 3.021 -0.103 -0.616; H 2.505 -2.679 -1.050; H 0.922 -2.416 -1.793; H 2.382 -1.810 -2.582; H 3.692 -0.774 -0.058; H 2.899 0.802 -0.016; H 3.547 0.178 -1.543; C 0.836 1.689 2.597; N 0.751 0.450 1.880; C 1.294 -0.642 2.646; H 0.419 2.502 2.000; H 1.877 1.952 2.848; H 0.286 1.654 3.552; H 1.226 -1.584 2.091; H 0.761 -0.787 3.599; H 2.357 -0.487 2.893; C -0.215 -0.112 -3.394; C -0.752 0.038 -4.661; C -2.121 -0.087 -4.822; C -2.900 -0.354 -3.709; C -2.279 -0.488 -2.480; N -0.960 -0.373 -2.320; H 0.848 -0.018 -3.209; H -0.102 0.250 -5.500; H -2.575 0.026 -5.799; H -3.975 -0.457 -3.784; H -2.839 -0.691 -1.575"}}, {"species": "Zr(NMe2)4", "name": "tetrakis(dimethylamido)zirconium (TDMAZ)", "formula": "C8H24N4Zr", "spin": "singlet", "starts_relaxed": {"by the learned potential": 32, "by DFT, until clearly higher": 2}, "in_PBE0-D3(BJ)": {"bonds_to_the_centre": [{"ligand": "NMe2", "count": 4, "distances_Å": {"Zr–N": 2.047}, "bond_order": 0.94, "relaxed_force_constant_N_per_m": 269, "ligand's_intrinsic_charge_e": -0.34}], "angles_degrees": {"N–Zr–N": [108, 109, 110, 111]}, "centre's_charge_e": {"intrinsic": 1.39, "Bader": 2.39}, "dipole_moment_D": 0.2, "highest_filled_level_eV": -5.68, "orbital_gap_eV": 5.37, "zero_point_energy_kJ_per_mol": 851.0, "entropy_at_298_K_J_per_mol_K": 625, "strongest_harmonic_infrared_bands_[cm⁻¹,km/mol]": [[541, 218], [984, 569], [1287, 212], [2960, 1021], [2992, 412]], "atoms_Å": "Zr 0.000 0.000 0.000; C -2.975 0.766 -0.880; N -1.595 0.504 -1.180; C -1.305 0.581 -2.590; H -3.282 1.771 -1.206; H -3.647 0.049 -1.376; H -3.153 0.695 0.195; H -1.902 -0.133 -3.176; H -0.250 0.349 -2.787; H -1.496 1.584 -3.000; C 2.268 -2.052 -0.642; N 0.865 -1.734 -0.676; C 0.091 -2.760 -1.329; H 2.686 -2.181 -1.652; H 2.837 -1.256 -0.154; H 2.462 -2.985 -0.092; H -0.968 -2.485 -1.364; H 0.164 -3.724 -0.803; H 0.422 -2.931 -2.364; C 2.409 1.508 1.038; N 1.392 1.513 0.017; C 1.496 2.656 -0.850; H 2.286 0.649 1.708; H 2.371 2.412 1.664; H 3.422 1.449 0.613; H 0.708 2.642 -1.607; H 1.401 3.602 -0.295; H 2.463 2.687 -1.374; C -1.067 0.834 2.648; N -0.641 -0.333 1.916; C -0.687 -1.531 2.709; H -0.995 1.735 2.028; H -2.113 0.753 2.982; H -0.451 1.009 3.543; H -0.350 -2.388 2.124; H -0.043 -1.458 3.599; H -1.704 -1.745 3.067"}}, {"species": "pyridine", "name": "pyridine", "formula": "C5H5N", "smiles": "c1ccncc1", "spin": "singlet"}], "run_times": ["search over shapes, conformers and spins, with the learned potential OrbMol-v2, 3 runs (11 to 48 atoms): 12 to 1,122 s each on 4 vCPUs (AMD EPYC).", "PBE0-D3(BJ) relaxations and vibrations, in the DFT code (48 atoms): 809 s on 32 vCPUs (AMD EPYC).", "single points in four functionals, with PBE0's charges and bond orders, in the DFT code (48 atoms): 360 s on 32 vCPUs (AMD EPYC).", "PBE0-D3(BJ) relaxations and vibrations, in the DFT code (37 atoms): 526 s on 16 vCPUs (AMD EPYC).", "single points in four functionals, with PBE0's charges and bond orders, in the DFT code (37 atoms): 180 s on 16 vCPUs (AMD EPYC).", "PBE0-D3(BJ) relaxations and vibrations, in the DFT code (11 atoms): 23 s on 4 vCPUs (AMD EPYC).", "single points in four functionals, with PBE0's charges and bond orders, in the DFT code (11 atoms): 44 s on 4 vCPUs (AMD EPYC).", "PBE0 single points without and with spin–orbit coupling, in the DFT code, 2 runs (37 to 48 atoms): 14 to 55 s each on 16 vCPUs (AMD EPYC).", "PBE0 single points without and with spin–orbit coupling, in the DFT code (11 atoms): 5 s on 4 vCPUs (AMD EPYC).", "PBE0-D3(BJ) single points of the two unrelaxed fragments, in the DFT code (37 atoms): 29 s on 16 vCPUs (AMD EPYC)."]}